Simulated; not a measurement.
{"formula": "CoGa2Se4", "space_group": "I-4", "property": "surface energy and band edges", "of": {"face": "(1 1 2)", "terminations": ["Se, with 3 Se at 0.13 Å beneath it as cut", "CoGa2, with 3 Se at 0.76 Å beneath it as cut"]}, "method": {"name": "r²SCAN on a slab", "program": "dft"}, "notes": ["The cut breaks 3.8 Ga–Se (2.42 to 2.43 Å) and 1.9 Co–Se (2.42 Å) bonds per nm², for the two new faces together.", "The slab's two sides differ, so its energy and stress are their means, and any pair of numbers is in the order of the terminations.", "The slab is bare and stoichiometric. A learned potential (PET-OMat) chose its cut.", "The remaining notes are on the crystal's structure and ground state.", "r²SCAN can choose the wrong magnetic order, or give one to a crystal that really has none."], "caution": "Some of these results are doubtful; see the notes after them.", "values": {"mean_surface_energy_J_per_m2": null, "ionisation_energy_eV": null, "electron_affinity_eV": null}, "structure": {"cell": {"a": 5.534, "c": 10.927}, "sites": [["Co", "2a", 0, 0, 0], ["Ga", "2b", 0, 0, 0.5], ["Ga", "2c", 0, 0.5, 0.25], ["Se", "8g", 0.2387, 0.2596, 0.8698]], "relaxed_in": "r²SCAN", "starting_structure": "a calculated one from the Alexandria database", "slab": {"atoms": 84, "thickness_A": 19.1, "surface_cell": {"a": 10.32, "b": 10.32, "gamma": 81.3}}}, "ground_state": {"method": "r²SCAN", "program": "dft", "energy_above_hull_meV_per_atom": 0, "magnetic_order": "antiferromagnetic"}, "notes_on_the_results": {"notes": ["As cut, the slab has an electric field inside, from a polar cut or from charge that passes between its sides, and it wasn't relaxed. Another termination of this face needn't have one. Such a field tilts a slab's levels, and makes its energy depend on its thickness. So its figures are unreliable, and none is given as a value.", "The remaining notes are on the crystal's structure and ground state.", "Without a U, the gap in r²SCAN of a compound with moments on an open d shell can be several times too narrow."], "on_the_method": {"known_error": "None applies, since it gives no value."}}, "run_times": {"this_property": ["The learned potential PET-OMat, first guess at the structure, which DFT may not use (14 atoms): 9 s on 4 vCPUs (Intel Xeon).", "The learned potential PET-OMat, screening and relaxations of candidate slabs, 6 runs: from 59 s (at most 96 atoms, 1 face) to 6.9 min (at most 96 atoms, 13 faces) on 16 vCPUs, summing to 14 min.", "r²SCAN single point, 22 runs (spin-polarised): from 9 s (14 atoms, 32 k-points) to 15 min (42 atoms, 60 k-points, cell with vacuum) on 16 vCPUs, summing to 91 min.", "r²SCAN relaxation in a fixed cell, 2 runs (4 k-points, spin-polarised, cell with vacuum): 3.0 min (56 atoms, 6 steps) and 3.3 min (84 atoms, 7 steps) on 16 vCPUs (AMD EPYC).", "r²SCAN single point with band energies (84 atoms, 9 k-points, bands at 14 k-points, spin-polarised, cell with vacuum): 7.8 min on 16 vCPUs (AMD EPYC).", "r²SCAN single point with band energies (14 atoms, 24 k-points, bands at 1 k-point, spin-polarised): 36 s on 4 vCPUs (Intel Xeon).", "HSE06 single point with band energies (14 atoms, 24 k-points, bands at 5 k-points, spin-polarised): 98 s on 16 vCPUs (AMD EPYC).", "HSE06 single point (56 atoms, 4 k-points, spin-polarised, cell with vacuum): 13 min on 16 vCPUs (AMD EPYC).", "Together these used 36 vCPU-hours.", "These runs were for 6 cuts of its faces together."]}}